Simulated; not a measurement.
{"formula": "Mg4NiBi", "space_group": "C2/c", "property": "relaxed structure and formation energy", "method": {"name": "r²SCAN", "program": "our DFT code", "known_error": "On alloys and other crystals with few anions or none in our tests, it missed measured formation enthalpies by 0.05 eV per atom and volumes by 1.5% on average. Its competing phases and elements may have used any of our builds. Put on one zero, their energies agreed within 0.13 meV per atom in nine of ten, but about one magnetic run in fifty ended in another state."}, "notes": ["A learned potential took the relaxation's first steps, and DFT finished it. No distortion of lower symmetry was looked for, except any that an order of spins or orbitals brings, so the crystal may be unstable against one.", "The values with spin–orbit coupling rest on a further run, with no atom moved. All the others leave it out. In our tests on six compounds, our DFT code and VASP differed by 0.01 eV per atom on average in the coupling's effect on the formation energy.", "The hull is built from a list of measured and predicted phases of these elements, in the same method. Most of those were relaxed by a learned potential and then loosely by DFT, which in a few left the potential's cell as it was.", "In our tests the cohesive energies of 22 transition metals missed by 0.4 eV per atom on average, and a compound carries its elements' errors in proportion.", "Without spin–orbit coupling, which lowers free atoms of Tl, Pb, Bi and Po, the cohesive energy is too high.", "The states at the Fermi level are averaged over about 0.1 eV.", "A label such as Mg1 counts that element's sites, in the structure's order.", "The formation energy is relative to hcp Mg, ferromagnetic fcc Ni and rhombohedral Bi.", "Our list of phases has no other structure of this formula, so none was compared."], "structure": {"cell": {"a": 8.035, "b": 12.973, "c": 5.299, "beta": 104.16}, "sites": [["Mg", "8f", 0.1073, 0.157, 0.0381], ["Mg", "8f", 0.2315, 0.4352, 0.3969], ["Ni", "4e", 0, 0.002, 0.25], ["Bi", "4e", 0, 0.6426, 0.25]], "relaxed_in": "r²SCAN", "before_relaxation": {"source": "a calculated one from the Alexandria database", "space_group": "C2/c", "cell": {"a": 8.322, "b": 12.833, "c": 5.308, "beta": 108.5}, "sites": [["Mg", "8f", 0.1063, 0.1618, 0.0544], ["Mg", "8f", 0.2334, 0.4281, 0.369], ["Ni", "4e", 0, 0.0021, 0.25], ["Bi", "4e", 0, 0.6353, 0.25]]}}, "values": {"formation_energy_eV_per_atom": -0.154, "energy_above_hull_meV_per_atom": 42, "cohesive_energy_eV_per_atom": 2.45, "band_gap_eV": 0.0, "states_at_fermi_level_per_eV_per_atom": 0.37, "unenhanced_sommerfeld_coefficient_mJ_per_K2_per_mol_of_atoms": 0.86, "density_g_per_cm3": 4.52, "volume_Å3_per_atom": 22.32, "magnetic_order": "none", "formation_energy_with_spin_orbit_eV_per_atom": -0.142, "band_gap_with_spin_orbit_eV": 0.0, "states_at_fermi_level_with_spin_orbit_per_eV_per_atom": 0.36, "dimensions_of_bonding": 3, "is_polar": false, "nearest_neighbours_Å": {"Mg–Ni": 2.55, "Mg–Bi": 3.03}, "neighbours": {"Mg1": "2 Ni at 2.55 and 2.58 Å (62° apart), 2 Bi at 3.03 and 3.09 Å and 6 Mg at 3.12 to 3.19 Å", "Mg2": "2 Ni at 2.61 and 2.62 Å (61° apart), 3 Bi (1 at 3.11, 1 at 3.26 and 1 at 3.62 Å) and 6 Mg (4 at 3.14, 1 at 3.16 and 1 at 3.19 Å)", "Ni": "8 Mg at 2.55 to 2.62 Å and 2 Ni at 2.65 Å", "Bi": "10 Mg at 3.03 to 3.62 Å"}, "lowest_mixture_of_other_formulas": [{"formula": "Mg2Ni", "space_group": "P6_222", "share_of_atoms": 0.5, "formation_energy_eV_per_atom": -0.123, "structure_is_from": "the Materials Project"}, {"formula": "Mg3Bi2", "space_group": "Ia-3", "share_of_atoms": 0.417, "formation_energy_eV_per_atom": -0.324, "structure_is_from": "the Materials Project"}, {"formula": "Mg", "share_of_atoms": 0.083}], "energy_above_that_mixture_meV_per_atom": 42}, "notes_on_the_results": {"notes": ["No lower state came from starting with parallel or opposed spins."]}, "run_times": {"relaxation_and_ground_state": ["The learned potential PET-OMat, first guess at the structure, which DFT may not use (12 atoms): 11 s on 4 vCPUs (AMD EPYC).", "Our DFT code, r²SCAN single point, 5 runs (12 atoms): from 17 s (120 k-points, light settings) to 21 s (160 k-points, light settings) on 4 vCPUs (AMD EPYC), summing to 95 s.", "Our DFT code, r²SCAN single point, 9 runs: from 10 s (12 atoms, 150 k-points, spin-polarised, light settings) to 28 s (24 atoms, 75 k-points, spin-polarised, light settings) on 16 vCPUs (AMD EPYC), summing to 2.4 min.", "Our DFT code, r²SCAN relaxation (12 atoms, 175 k-points, 8 steps): 24 s on 16 vCPUs (AMD EPYC).", "Our DFT code, r²SCAN single point with band energies (12 atoms, 175 k-points, bands at 286 k-points): 15 s on 16 vCPUs (AMD EPYC).", "Our DFT code, r²SCAN single point with density of states (12 atoms, 80 k-points, 640-point k-mesh for the density of states): 15 s on 16 vCPUs (AMD EPYC).", "Our DFT code, r²SCAN+SOC single point with density of states (12 atoms, 80 k-points, 640-point k-mesh for the density of states): 40 s on 16 vCPUs (AMD EPYC).", "Together these used 70 vCPU-minutes."]}}